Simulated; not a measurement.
{"property": "migration barrier of a dopant or an impurity", "host": "Si", "host_structure": "diamond-cubic", "guest": "Zn", "defect": "interstitial Zn", "charge": 0, "unpaired_electrons": 0, "choice_of_charge": "A rough first look in r²SCAN tried the charges +2 and 0. This one was taken as the lowest of those over part of the gap. It needn't be the stable one at a given Fermi level.", "definition": "The highest point of the lowest path that was found on which the guest can travel without end in at least one direction, counted from the defect's lowest form (a form is a relaxed local minimum), at a fixed charge and spin. As for diffusion in equilibrium, the path needn't pass through that form, though a guest that starts there has to get out of it first. The guest may take a host atom's site while that atom stays beside it (within 3.3 Å for the lowest form, unless the path has a lower one, and about 4.7 Å on the way, or 0.3 Å more in the larger cell). It leaves out the energy to form the defect, and any trapping at others.", "method": "Plane-wave PAW DFT in our DFT code, on the host's r²SCAN lattice, with the supercell fixed and all atoms free. Forms were relaxed from many starts and joined by climbing-image elastic bands, in r²SCAN at 420 eV, in 64 sites with 2×2×2 k-points. The search then went on from its low forms and hops in 216 sites with one mean-value k-point. In all it took 81 relaxations and 50 bands in r²SCAN. r²SCAN's barrier is from single points on the deciding structures, at 520 eV with 2×2×2 k-points. HSE06's adds to each of those the change from r²SCAN to HSE06 in the 64-site cell, where both relaxed the forms and the bands. HSE06 had no search of its own. The barrier has no spin polarisation. Single points at 420 eV, with the searches' k-points, then tested the lowest form and the highest saddle against r²SCAN's triplet and, if that lay under 2.5 eV above, against a start with opposite spins. Warnings about magnetism can come from those. There is no zero-point, thermal, spin–orbit or added dispersion term.", "known_errors": "Against measured barriers of interstitials, r²SCAN missed 13 in covalent semiconductors, mostly silicon, by 0.11 eV on average (at worst 0.75 too low); 5 of H, Li and He in TiO₂, SnO₂ and In₂O₃ by 0.42 eV on average (at worst 1.15 too low); and 10 loosely measured ones, most in nitrides, by 0.43 eV on average (at worst 1.15 too low). HSE06 did about as well. None was of a halogen or in HfO₂, ZrO₂ or Al₂O₃, and a measured barrier can include trapping or be along a harder direction. The search can miss a lower form or path. A second one, with other random starts and twice the effort, moved 3 of 97 barriers by over 0.1 eV. VASP, on the same structures, came within 0.02 eV of 18 r²SCAN barriers of closed-shell defects in hosts with a gap, on average, and 0.11 at worst.", "migration_barrier_eV": {"r2SCAN": 0.89, "HSE06": 1.01}, "r2SCAN_barrier_is_for_travel": "in all three dimensions", "directions": {"about": "These are r²SCAN's as relaxed, and those by extent count from form A. Directions and planes are in the conventional cell, and stand for their equivalents, which together may span more dimensions than one path does. All but the lowest had a lighter search, and so are upper bounds.", "r2SCAN_barriers_by_extent_of_travel_eV": {"in all three dimensions": 0.93}}, "path": {"about": "Structures and energies here are r²SCAN's as relaxed, before the final single points, and energies count from form A. A letter stands for all of a form's copies by symmetry, and a hop may be taken either way. Up to five of the lowest forms are listed, with those on the path. Other atoms than those named may lie well off their sites.", "forms": {"A": {"r2SCAN_energy_eV": 0.0, "is": "Zn between the sites. Nearest to the guest are 4 Si at 2.45 to 2.46 Å and 6 Si at 2.74 to 2.77 Å."}, "B": {"r2SCAN_energy_eV": 0.48, "is": "Zn 0.4 Å from a site of Si, with a displaced Si atom 2.2 Å from it. Nearest to the guest are 2 Si at 2.24 to 2.25 Å and 3 Si at 2.58 to 2.59 Å."}, "C": {"r2SCAN_energy_eV": 1.14, "is": "Zn on a site of Si, with a displaced Si atom 2.4 Å from it. Nearest to the guest are 5 Si at 2.33 to 2.56 Å."}}, "hops": [{"hop": 1, "between": ["A", "A"], "largest_moves": "Zn by 2.4 Å", "r2SCAN_energies_along_it_eV": [0.0, 0.33, 0.93, 0.53, 0.13, 0.0], "is_the_highest": true}], "a_sequence_of_hops_that_repeats": [1], "at_the_highest_saddle": "Nearest to the guest are 6 Si at 2.39 to 2.41 Å."}, "r2SCAN_as_relaxed_by_sites_in_the_supercell_eV": {"64": 0.87, "216": 0.93, "64, for the larger cell's form and saddle": 0.86}, "structures": {"about": "The cells are the host's r²SCAN ones. The atoms are those within 4.5 Å of the guest, in Å from it, as r²SCAN relaxed them. The saddle needn't lie beside the lowest form.", "space_group": "Fd-3m (227)", "conventional_cell_ang": [[5.444, 0.0, 0.0], [0.0, 5.444, 0.0], [0.0, 0.0, 5.444]], "supercell_ang": [[0.0, -16.332, 0.0], [-16.332, 0.0, 0.0], [0.0, 0.0, -16.332]], "lowest_form": ["Zn 0.00 0.00 0.00", "Si 1.41 -1.41 -1.43", "Si -1.43 -1.41 1.41", "Si 1.41 1.43 1.41", "Si -1.42 1.42 -1.42", "Si -0.02 -2.74 -0.01", "Si 2.74 0.02 -0.01", "Si -0.02 0.02 2.74", "Si -0.01 0.01 -2.77", "Si -0.01 2.77 -0.01", "Si -2.77 0.01 -0.01"], "highest_saddle": ["Zn 0.00 0.00 0.00", "Si 0.73 -0.73 2.15", "Si -0.74 0.74 -2.15", "Si 2.16 0.75 0.75", "Si -0.75 -2.16 0.75", "Si 0.75 2.16 -0.75", "Si -2.16 -0.75 -0.75", "Si 2.00 -2.00 -2.00", "Si -2.01 2.01 2.00", "Si 3.42 -0.66 -0.67", "Si 0.66 -3.42 -0.67", "Si -0.66 3.42 0.67", "Si -3.42 0.66 0.67", "Si -0.67 0.67 3.42", "Si 0.67 -0.67 -3.42"]}, "warnings_in_any_run_including_those_set_aside": {"cutoff_below_recommended": "The cutoff of 420 eV is below the recommended 500 eV.", "neb_end_point": "The last end point has a residual force of 0.0608 eV/Å, so the barrier from this end point is underestimated.", "lost_moment": "An atom or the cell lost its initial magnetic moment.", "gap_may_close": "The band gap may be spurious or overestimated because this calculation uses exact exchange with too few k-points."}, "run_times": ["a first look at one charge, with several r²SCAN relaxations side by side, in our DFT code (65 atoms): 156 s on 16 vCPUs (AMD EPYC).", "a stretch of the search, which is many r²SCAN relaxations and elastic bands, in our DFT code, 4 runs (65 to 217 atoms): 1,413 to 6,447 s each on 16 vCPUs (AMD EPYC).", "r²SCAN single point, in our DFT code, 2 runs (65 atoms): 25 s each on 16 vCPUs (AMD EPYC).", "r²SCAN single point, at the higher cutoff and on the finer mesh, in our DFT code, 2 runs (217 atoms): 162 to 185 s each on 16 vCPUs (AMD EPYC).", "relaxations in r²SCAN and then in HSE06, in our DFT code (65 atoms): 79 s on 16 vCPUs (AMD EPYC).", "elastic bands in r²SCAN and then in HSE06, with their ends' relaxations, in our DFT code (65 atoms): 458 s on 16 vCPUs (AMD EPYC).", "HSE06 single point, in our DFT code (65 atoms): 110 s on 16 vCPUs (AMD EPYC).", "r²SCAN single points that test a closed shell against spin-polarised states, in our DFT code (217 atoms): 501 s on 16 vCPUs (AMD EPYC).", "r²SCAN and HSE06 single points that test a closed shell against spin-polarised states, in our DFT code, 2 runs (65 atoms): 574 to 690 s each on 16 vCPUs (AMD EPYC)."]}